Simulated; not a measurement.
{"formula": "LiNiMnO4", "space_group": "Imma", "property": "band gap", "method": {"name": "HSE06, without phonons or spin–orbit coupling", "program": "dft", "known_error": "In our tests on 44 magnetic insulators of 3d metals, HSE06 missed the measured gap, mostly an edge of absorption, by 0.7 eV on average, and was usually too wide."}, "notes": ["The least direct gap is taken within one spin.", "HSE06's band edges were sought on its k-mesh, at points where the ground state's bands lie at or near their edges, and where its own levels pointed to a narrower gap. So a place that symmetry doesn't fix is usually taken from those bands, and is only rough.", "HSE06 can hold up moments and open a false gap in a compound that is really a metal, as many with one d electron or a mixed valence are.", "Coordinates of k are in the reciprocal axes of the conventional cell.", "The remaining notes are on the crystal's structure and ground state.", "r²SCAN+U can choose the wrong magnetic order, or give one to a crystal that really has none."], "caution": "The crystal's structure or ground state is in some doubt; see the notes after the results.", "values": {"band_gap_eV": 2.01, "gap_type": "indirect", "valence_top_at": "Γ", "conduction_bottom_at": "near k = (0.42, 0.5, 0.48)", "least_direct_gap_eV": 2.41, "least_direct_gap_at": "near k = (0.5, 0.33, 0.5)", "sizes_of_the_largest_moments_within_atomic_spheres_μB": {"Mn": 2.65, "Ni": 0.91}}, "structure": {"cell": {"a": 5.625, "b": 5.666, "c": 8.409}, "sites": [["Li", "4e", 0, 0.25, 0.6341], ["Ni", "4c", 0.25, 0.25, 0.25], ["Mn", "4a", 0, 0, 0], ["O", "8h", 0, 0.0279, 0.2271], ["O", "8i", 0.224, 0.25, -0.0002]], "relaxed_in": "r²SCAN+U (U = 2.4 eV on Ni and 1.7 eV on Mn)", "starting_structure": "a calculated one from the Materials Project"}, "ground_state": {"method": "r²SCAN+U", "program": "dft", "energy_above_hull_meV_per_atom": 10, "band_gap_eV": 0.42, "magnetic_order": "ferromagnetic"}, "notes_on_the_results": {"notes": ["Both edges belong to the majority spin.", "The remaining notes are on the crystal's structure and ground state.", "The gap depends on the magnetic order: on the k-points of the final runs in r²SCAN+U, an order with opposed spins at +4.5 meV per Ni or Mn atom has a gap about 0.3 eV wider than the given order's."]}, "run_times": {"this_property": ["HSE06 single point with band energies (14 atoms, 48 k-points, bands at 5 k-points, spin-polarised): 20 s on 16 vCPUs (AMD EPYC)."]}}